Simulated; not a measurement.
{"title": "The residual resistivity of amorphous Ru65Ti35", "composition, at.%": {"Ru": 65.0, "Ti": 35.0}, "series": ["The residual resistivity of amorphous Ru–Ti"], "method": "The Kubo–Greenwood formula, summed by our own script on the levels and velocities of plane-wave PAW DFT in VASP 6.6.1, in r²SCAN, PBEsol and LDA, all on structures that PBEsol relaxed at 400 eV on 2×2×2 k-points. Each method has one self-consistent run on each cell, on 8 other inequivalent k-points, at 400 eV, with a Gaussian smearing of 0.1 eV and the PBE PAW datasets Ti_pv and Ru. The runs have no spin, and no moments were tried. A periodic cell conducts perfectly by itself, so each one's conductivity, as a mean over directions, was summed with an added scattering rate η of 0.1 to 0.5 eV (a Lorentzian's half width), and fitted to 1/(ρ + aη) + cη. The result is the cells' mean ρ, and the extrapolation is our own. The atoms are at rest, so it leaves out phonons, as well as grain boundaries, surfaces, spin–orbit coupling and localisation beyond the cell.", "structures found by": "Three glasses of 140 atoms in a cube were quenched on the learned potential PET-MAD-XS, which has no spin, with every mass set to 40 u. Each random packing was held at 4200 K for 4 ps, cooled to 1260 K at a fixed volume, in 20 ps, and then further at zero pressure. The learned potential PET-MAD relaxed its atoms, and PBEsol then relaxed those and its volume. That is a far faster quench than any real one, and a deposited film may be less dense, differently ordered, partly crystalline or of several phases.", "our tests": "We haven't tested the size of the glass's cell, or the speed of its quench.", "lab check": "This method missed its lab check on glasses. r²SCAN (or PBEsol, for one with moments) was off by a factor of 1.5 on average, where our limit for passing is 1.35, against the measured resistivities of 14 amorphous alloys of transition metals with Si, Al or N. It was too low for 12 of them, and sevenfold too low for the richest in Si. It also put two of Ti with Si in the wrong order, among three pairs that differ only in composition. All were of two elements, only one had N, and none had Cu, Ru, Rh, Ir, B, C, O or two transition metals.", "doubts": ["Some of these results are doubtful; see the notes after them."], "results": {"r²SCAN": {"the residual resistivity, in µΩ·cm": 136, "the same from each cell alone, µΩ·cm": [138, 137, 132], "the same from η of 0.2 to 0.6 eV, µΩ·cm": 134, "states at the Fermi level, per eV and atom": 0.82}, "PBEsol": {"the residual resistivity, in µΩ·cm": 128, "the same from each cell alone, µΩ·cm": [131, 129, 126], "the same from η of 0.2 to 0.6 eV, µΩ·cm": 127, "states at the Fermi level, per eV and atom": 0.9}, "LDA": {"the residual resistivity, in µΩ·cm": 126, "the same from each cell alone, µΩ·cm": [128, 126, 124], "the same from η of 0.2 to 0.6 eV, µΩ·cm": 125, "states at the Fermi level, per eV and atom": 0.9}}, "the methods' range, as % of their mean": 8, "each element's rough share of the states at the Fermi level within the atoms' spheres, in r²SCAN, %": {"Ru": 75, "Ti": 25}, "the relaxed cells, in PBEsol": {"density, g/cm³": 9.54, "shortest and typical distance from an atom of the first element to the nearest of the second, Å": {"Ti–Ti": [2.57, 2.87], "Ti–Ru": [2.3, 2.48], "Ru–Ru": [2.37, 2.55]}}, "the first cell": {"vectors, Å": [[12.613, 0.0, 0.0], [0.0, 12.613, 0.0], [0.0, 0.0, 12.613]], "atoms, Å": [["Ti", 7.08, 0.11, 9.28], ["Ti", 1.34, 10.14, 5.62], ["Ti", 1.15, 7.72, 3.41], ["Ti", 5.38, 11.24, 0.65], ["Ti", 3.32, 9.27, 2.07], ["Ti", 11.54, 3.93, 3.53], ["Ti", 5.57, 6.0, 11.86], ["Ti", 7.03, 1.56, 0.75], ["Ti", 11.79, 8.16, 11.98], ["Ti", 1.06, 5.12, 5.27], ["Ti", 11.56, 1.19, 10.19], ["Ti", 12.18, 5.14, 10.78], ["Ti", 5.28, 1.62, 4.93], ["Ti", 7.65, 1.35, 3.34], ["Ti", 7.16, 3.65, 5.81], ["Ti", 3.49, 3.74, 5.82], ["Ti", 9.02, 1.11, 11.56], ["Ti", 1.16, 2.71, 1.98], ["Ti", 6.96, 11.46, 4.59], ["Ti", 2.83, 4.81, 11.1], ["Ti", 8.08, 4.38, 12.6], ["Ti", 9.64, 2.37, 6.76], ["Ti", 3.95, 1.53, 0.86], ["Ti", 11.77, 6.59, 1.82], ["Ti", 0.33, 5.52, 7.97], ["Ti", 0.85, 2.98, 12.06], ["Ti", 4.32, 6.46, 9.13], ["Ti", 9.7, 7.85, 3.46], ["Ti", 5.22, 3.33, 9.78], ["Ti", 7.39, 8.97, 2.48], ["Ti", 5.24, 6.5, 6.05], ["Ti", 10.01, 10.7, 0.1], ["Ti", 2.03, 1.11, 8.62], ["Ti", 5.21, 7.36, 3.38], ["Ti", 3.33, 4.14, 3.17], ["Ti", 9.41, 5.19, 5.24], ["Ti", 9.77, 11.54, 9.63], ["Ti", 7.52, 4.23, 2.91], ["Ti", 1.07, 8.69, 8.34], ["Ti", 7.3, 9.3, 12.28], ["Ti", 1.23, 10.79, 0.31], ["Ti", 11.59, 11.46, 4.38], ["Ti", 7.33, 8.69, 5.72], ["Ti", 1.15, 0.2, 3.57], ["Ti", 8.37, 7.65, 8.93], ["Ti", 3.76, 11.62, 4.49], ["Ti", 5.18, 10.58, 8.4], ["Ti", 2.34, 11.17, 9.94], ["Ti", 3.5, 8.51, 7.03], ["Ru", 6.78, 5.67, 9.53], ["Ru", 1.62, 6.64, 9.8], ["Ru", 7.58, 3.01, 10.49], ["Ru", 11.95, 11.29, 11.33], ["Ru", 5.53, 0.19, 2.73], ["Ru", 7.77, 11.69, 11.77], ["Ru", 1.33, 0.61, 0.97], ["Ru", 9.44, 10.34, 5.36], ["Ru", 1.13, 0.65, 11.05], ["Ru", 11.89, 1.61, 7.82], ["Ru", 9.52, 7.66, 5.89], ["Ru", 3.28, 2.31, 10.99], ["Ru", 1.4, 3.09, 7.03], ["Ru", 5.42, 4.56, 4.38], ["Ru", 3.3, 8.86, 4.56], ["Ru", 5.3, 12.53, 6.78], ["Ru", 8.03, 6.95, 11.58], ["Ru", 9.6, 9.07, 10.81], ["Ru", 4.4, 0.42, 9.3], ["Ru", 5.31, 10.95, 10.79], ["Ru", 4.18, 2.18, 7.46], ["Ru", 1.05, 5.85, 0.11], ["Ru", 0.14, 11.8, 8.74], ["Ru", 7.56, 11.38, 1.81], ["Ru", 9.71, 10.42, 2.82], ["Ru", 11.6, 7.84, 7.19], ["Ru", 6.7, 2.06, 7.83], ["Ru", 11.57, 1.46, 5.28], ["Ru", 5.97, 8.16, 8.0], ["Ru", 1.11, 7.6, 5.95], ["Ru", 1.2, 9.15, 10.89], ["Ru", 3.23, 7.32, 11.73], ["Ru", 11.0, 3.79, 8.85], ["Ru", 11.87, 11.73, 1.64], ["Ru", 9.26, 5.34, 10.08], ["Ru", 1.42, 8.31, 0.81], ["Ru", 1.08, 5.17, 2.66], ["Ru", 2.84, 5.98, 7.15], ["Ru", 2.88, 11.12, 7.41], ["Ru", 3.08, 4.1, 0.76], ["Ru", 2.95, 4.09, 8.8], ["Ru", 9.42, 2.75, 1.36], ["Ru", 9.33, 1.59, 9.13], ["Ru", 7.47, 6.53, 4.24], ["Ru", 5.21, 8.13, 0.86], ["Ru", 5.38, 5.39, 1.72], ["Ru", 5.76, 8.24, 10.65], ["Ru", 10.17, 5.78, 7.69], ["Ru", 11.73, 10.41, 6.83], ["Ru", 0.54, 0.02, 6.36], ["Ru", 10.32, 3.29, 11.37], ["Ru", 3.11, 6.31, 4.48], ["Ru", 3.53, 9.76, 12.17], ["Ru", 11.22, 7.1, 9.64], ["Ru", 9.51, 8.24, 0.81], ["Ru", 3.11, 6.53, 1.67], ["Ru", 3.26, 11.76, 1.88], ["Ru", 11.49, 1.29, 0.13], ["Ru", 5.38, 10.11, 3.21], ["Ru", 5.47, 3.51, 12.36], ["Ru", 7.8, 0.79, 5.94], ["Ru", 11.61, 3.96, 6.15], ["Ru", 2.72, 0.85, 5.9], ["Ru", 3.39, 12.45, 11.82], ["Ru", 7.55, 11.04, 7.16], ["Ru", 8.26, 4.02, 8.17], ["Ru", 11.63, 3.98, 0.92], ["Ru", 5.4, 4.61, 7.54], ["Ru", 1.21, 10.31, 3.1], ["Ru", 5.77, 0.98, 11.39], ["Ru", 9.34, 2.92, 4.18], ["Ru", 9.99, 12.28, 7.11], ["Ru", 7.54, 10.08, 9.56], ["Ru", 9.51, 9.56, 7.8], ["Ru", 11.74, 8.95, 4.58], ["Ru", 9.64, 5.37, 2.42], ["Ru", 10.4, 5.98, 12.35], ["Ru", 11.44, 1.42, 2.75], ["Ru", 1.1, 2.72, 4.45], ["Ru", 3.46, 8.92, 9.53], ["Ru", 5.46, 2.85, 2.31], ["Ru", 11.58, 6.33, 4.5], ["Ru", 7.57, 6.2, 7.0], ["Ru", 3.28, 1.54, 3.43], ["Ru", 0.78, 3.11, 9.65], ["Ru", 9.59, 0.13, 4.13], ["Ru", 7.55, 6.62, 1.4], ["Ru", 9.52, 0.22, 1.48], ["Ru", 11.79, 9.15, 1.89], ["Ru", 5.24, 9.99, 5.88], ["Ru", 11.6, 9.66, 9.33]]}, "notes_on_the_results": {"doubts": ["A glass has some crystalline order, by its bonds' orientations or its Bragg peaks."]}, "run_times": ["melting and quenching, on the learned potential PET-MAD-XS, 3 runs (140 atoms): 537 to 1,199 s each on 4 vCPUs (AMD EPYC, Intel Xeon).", "relaxations with the learned potential PET-MAD, and not DFT, 3 runs (140 atoms): 17 to 31 s each on 4 vCPUs (Intel Xeon).", "PBEsol relaxation, in VASP, 5 runs (140 atoms): 293 to 3,411 s each on 32 vCPUs (AMD EPYC, Intel Xeon).", "r²SCAN single point with optical matrix elements, in VASP, 3 runs (140 atoms): 2,035 to 2,767 s each on 32 vCPUs (AMD EPYC, Intel Xeon).", "PBEsol single point with optical matrix elements, in VASP, 3 runs (140 atoms): 1,353 to 1,925 s each on 32 vCPUs (AMD EPYC, Intel Xeon).", "LDA single point with optical matrix elements, in VASP, 3 runs (140 atoms): 1,790 to 2,096 s each on 32 vCPUs (AMD EPYC)."]}